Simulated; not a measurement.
{"formula": "Ca2Ti3O8", "space_group": "C2/m", "property": "vacancy", "of": {"defect": "O vacancy", "site": ["O", "4i", 0.0994, 0, 0.4054], "charge": 0}, "method": {"name": "r²SCAN supercell, relaxed in a fixed cell", "program": "dft", "known_error": "In 25 pure metals the vacancy's energy was 0.3 eV from the measured one on average and up to 1.1 eV off, and O's in twelve oxides 0.8 eV and up to 1.9; no alloy or metallic compound was checked, and of magnetic compounds only two oxides, whose O vacancies were 0.3 and 0.9 eV too high."}, "notes": ["It is in a supercell of 78 atoms that repeats every 10.1 Å.", "In the compound the chemical potential of O is at most its element's, and wherever it is lower, the vacancy costs less by as much.", "This functional tends to spread electrons that may really be localised, with a distortion and a deep level, and no starting structure was made to localise a single one.", "Only the neutral defect was calculated, though in a crystal with a gap a charged one may cost less.", "An element's sites are numbered in the order in which the structure lists them.", "The remaining notes are on the crystal's structure and ground state.", "In a wide-gap oxide of Ti, V, Nb, Ta, Mo or W, the gap in r²SCAN is typically 0 to 15% below the measured edge of absorption, by our tests."], "values": {"formation_energy_with_its_atom_put_in_its_element_eV": 6.0, "the_same_with_no_atom_moved_eV": 6.27, "element_as": "O₂ molecules", "change_of_net_moment_muB": null}, "structure": {"cell": {"a": 11.134, "b": 6.07, "c": 5.05, "beta": 110.51}, "sites": [["Ca", "4i", 0.2747, 0, 0.8382], ["Ti", "2a", 0, 0, 0], ["Ti", "4h", 0, 0.2662, 0.5], ["O", "4i", 0.0994, 0, 0.4054], ["O", "4i", 0.3965, 0, 0.548], ["O", "8j", 0.1037, 0.2201, 0.8933]], "relaxed_in": "r²SCAN", "starting_structure": "a calculated one from the Materials Project"}, "ground_state": {"method": "r²SCAN", "program": "dft", "energy_above_hull_meV_per_atom": 9, "magnetic_order": "none"}, "notes_on_the_results": {"notes": ["Of the sites that DFT relaxed, the cheapest is O1.", "Relaxing moves the nearest atoms: 3 Ti by 0.17 Å outwards on average.", "It has a moment of 1.75 μB. This cell's electrons don't divide between the spins in whole numbers, as a lone defect's would, so its moment is unsure. The crystal's gap in r²SCAN is 3.24 eV, and the vacancy leaves 1.0 electrons in it, about 2.6 eV above the valence band, and 1.0 electrons in the conduction band or near it. Electrons or holes crowd the band of so small a cell, and an estimate of that, 0.02 eV, has been taken off the energy. Even so, the vacancy's energy can lie 0.5 eV from a lone one's.", "A learned potential (PET-OMat) gave DFT its first guesses, and found no other low minimum by pushing the atoms around this vacancy. Also relaxed: O2 from the undistorted crystal, 0.02 eV higher (its largest move is Ti's 0.25 Å and its highest filled level lies about 3.1 eV above the valence band); O3, 0.04 eV higher (its largest move is Ti's 0.29 Å and its highest filled level lies about 3.3 eV above the valence band); O2 from its first guess, 0.10 eV higher (its largest move is Ti's 0.35 Å and its highest filled level lies about 3.2 eV above the valence band)."]}, "run_times": {"this_property": ["The learned potential PET-OMat, relaxations of a supercell with a vacancy (77 atoms, 3 defect positions): 37 s on 16 vCPUs (Intel Xeon).", "r²SCAN relaxation in a fixed cell, 7 runs (6 k-points): from 21 s (78 atoms, 5 steps) to 63 s (77 atoms, spin-polarised, 7 steps) on 16 vCPUs (AMD EPYC), summing to 4.9 min.", "r²SCAN single point, 18 runs (77 atoms, spin-polarised): from 27 s to 2.3 min (both of those: 6 k-points) on 16 vCPUs (AMD EPYC), summing to 15 min.", "r²SCAN single point, 2 runs (13 atoms): 6 s (36 k-points) and 9 s (162 k-points) on 4 vCPUs (Intel Xeon).", "r²SCAN single point, 3 runs (77 atoms, 6 k-points, spin-polarised): 23 to 37 s each on 16 vCPUs, summing to 91 s.", "r²SCAN single point, 2 runs (77 atoms, spin-polarised): 4 s (6 k-points) and 5 s (3×3×3 k-mesh) on one H100 GPU.", "r²SCAN relaxation in a fixed cell (77 atoms, 6 k-points, 9 steps): 5 s on one H100 GPU.", "r²SCAN relaxation in a fixed cell (77 atoms, 6 k-points, spin-polarised, 7 steps): 47 s on 16 vCPUs (AMD EPYC).", "Together these used 6.0 vCPU-hours and 14 s of an H100.", "Its runs, timed or not, include those on the perfect crystal, but not any shared ones behind its element's energy."]}}